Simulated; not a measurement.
{"formula": "Rb3Sb2Br9", "space_group": "P-3m1", "property": "an insulator's quasiparticle gap, as photoemission measures it", "method": {"name": "G₀W₀, starting from the crystal as relaxed in r²SCAN+rVV10", "program": "dft", "settings": {"start": "r²SCAN"}, "as_run": ["G₀W₀ from r²SCAN, by the DFT code, on the structure that r²SCAN+rVV10 relaxed in the DFT code, with the screening's full dependence on frequency and without spin–orbit coupling or phonons."], "by_quantity": ["band gap, least direct gap: G₀W₀ from r²SCAN"], "in_general": "One step of many-body perturbation theory corrects a starting functional's band edges for screened exchange and correlation. Excitons, phonons and spin–orbit coupling, which usually lower absorption edges, are left out. Started from r²SCAN it averaged 0.1 eV above 24 simple solids' measured gaps, and started from HSE06 0.3, scattering by 0.2. From r²SCAN, shallow filled d levels left gaps too narrow, by 1.4 eV in CuCl and 0.5 in ZnO, probably partly because our basis is incomplete. The DFT code calculates the quasiparticle levels. Our own scripts extrapolate them in plane waves and k-points, interpolate the corrections onto the crystal's denser bands, and for heavy atoms may estimate spin–orbit coupling from its effect in r²SCAN."}, "notes": ["G₀W₀ from r²SCAN, by the DFT code, on the structure that r²SCAN+rVV10 relaxed in the DFT code, with the screening's full dependence on frequency and without spin–orbit coupling or phonons."], "values": {"band_gap_by_G₀W₀_from_r²SCAN_in_eV": 3.13, "least_direct_gap_by_G₀W₀_from_r²SCAN_in_eV": 3.13, "excess_of_the_least_direct_gap_over_the_band_gap_by_G₀W₀_from_r²SCAN_in_eV": 0}, "structure": {"cell": {"a": 7.736, "c": 9.597}, "sites": [["Rb", "1a", 0, 0, 0], ["Rb", "2d", "1/3", "2/3", 0.3329], ["Sb", "2d", "1/3", "2/3", 0.8072], ["Br", "3e", 0.5, 0, 0], ["Br", "6i", 0.1658, 0.8342, 0.6582]], "relaxed_in": "r²SCAN+rVV10", "starting_structure": "a calculated one from the Materials Project"}, "notes_on_the_results": {"notes": ["Band gap by G₀W₀: 3.13 eV, direct, at Γ. Other k-points, in another valley or along a flat band, lie so near an edge in energy that whether the gap is direct is too close to tell. Taken at face value, the conduction band is 0.02 eV higher at a point near k = (0, 0.26, 0.35) than at Γ. Here k is in the reciprocal axes of the conventional cell.", "In r²SCAN without rVV10, G₀W₀'s two edge states lie 1.99 eV apart. With bare exact exchange in place of r²SCAN's exchange and correlation they would lie 6.8 eV apart, so screening takes back 3.6 eV. The quasiparticles' weights Z are 0.78 at the top and 0.79 at the bottom.", "Convergence: 18 k-points, with the screening and the empty bands cut off at 100 eV, give an unconverged 2.92 eV. Extrapolating the mesh, from 9 and 18 points, changes that by 0.00 eV. Extrapolating the basis, by runs with harder PAW files and cutoffs of up to 260 eV on a coarser mesh, and by a remainder that is fitted to higher cutoffs in small cells, changes it by +0.22 eV. The numerical error is about ±0.06 eV, mostly from the basis.", "Spin–orbit coupling narrows r²SCAN's gap by 0.12 eV. Its effect varies with k, and applied point by point it would leave G₀W₀ with about 3.03 eV."], "on_the_method": {"caveats": ["The numerical error is about ±0.06 eV, mostly from the basis."], "uncertainty_of_the_calculation": {"band gap": "0.06 eV"}}}, "run_times": {"this_calculation": ["G₀W₀@r²SCAN quasiparticle energies with their ground state, 3 runs (14 atoms): from 18 s (1 k-point, 1,189 bands, 100 eV screening cutoff) to 51 s (9 k-points, 1,189 bands, 100 eV screening cutoff) on 4 vCPUs (Intel Xeon), summing to 1.9 min.", "G₀W₀@r²SCAN quasiparticle energies with their ground state, 2 runs (14 atoms): 18 s (18 k-points, 1,189 bands, 100 eV screening cutoff) and 18 s (1 k-point, 2,505 bands, 165 eV screening cutoff) on 16 vCPUs (AMD EPYC).", "G₀W₀@r²SCAN quasiparticle energies with their ground state (14 atoms, 1 k-point, 4,846 bands, 260 eV screening cutoff): 50 s on 60 vCPUs (AMD EPYC).", "r²SCAN+rVV10 single point with band energies, 2 runs (14 atoms, 18 k-points): 7 s (bands at 1 k-point) and 8 s (bands at 5 k-points) on 4 vCPUs (Intel Xeon).", "r²SCAN single point, 2 runs (14 atoms): 11 s (18 k-points) and 17 s (100 k-points) on 4 vCPUs (Intel Xeon).", "r²SCAN single point with band energies (14 atoms, 18 k-points, bands at 44 k-points): 6 s on 16 vCPUs (AMD EPYC).", "r²SCAN single point with band energies, 3 runs (14 atoms, 18 k-points): from 9 s (bands at 2 k-points) to 17 s (bands at 16 k-points) on 4 vCPUs (Intel Xeon), summing to 41 s.", "r²SCAN+SOC single point with band energies (14 atoms, 18 k-points, with a search for the band edges over many further k-points): 10 s on 16 vCPUs (AMD EPYC).", "Together these used 77 vCPU-minutes."]}}